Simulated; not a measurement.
{"formula": "Rb3ErSc2S6", "space_group": "C2/m", "property": "orbital make-up of the electronic states", "method": {"name": "r²SCAN+rVV10, with Löwdin's projections of the states", "program": "our DFT code", "known_error": "In our tests on 61 crystals, our DFT code and VASP agreed within 0.05 eV on a centre and 1 point on a share nine times in ten, but another choice of orbitals often changes a share by 10 to 60% of itself, and typically moves a centre by 0.1 eV, or by 0.3 for an early metal's d and 0.7 for a metal's p."}, "notes": ["Our DFT code projects the states on free atoms' orbitals, made orthogonal by Löwdin's method, and our own script averages over energy, so counts and shares are approximate.", "A shell's centre is the mean energy of the middle 80% of its filled states, over all its element's atoms, and its marks are the means around their 10% and 90% points. Its count includes its share of the bonds, so a formally empty shell has one too.", "Energies are from the valence-band top, and states are counted down to −17 eV. A shell may have gaps between its marks, so its centre is a mean and needn't be a level. Weight in a distant band can pull a mark far out, and the centre too.", "The shares of the highest filled and the lowest empty state are means over any states that are degenerate with them. Those within 0.3 eV can differ, since a flatter band nearby can outweigh that state.", "The rest of the states lies in shells that aren't named, such as most elements' outer s, or in no orbital, as between the atoms. Most metals' empty p shells aren't projected on, so their neighbours' counts and shares take in part of that weight.", "The d shells of Er and Sc are wide enough to take in part of the neighbours' states, so their weight in the filled states can be too high.", "These states are calculated without spin–orbit coupling, which would split Rb 4p.", "The remaining notes are on the crystal's structure and ground state.", "Er is calculated as trivalent, with its 4f electrons held in the core, so their moment and levels are left out. Its PAW file is pslibrary's, regenerated with an added f projector that was set by agreement with VASP.", "The gap in r²SCAN+rVV10 is usually too narrow, but the 4f levels that are left out, above all Pr's and Tb's, can really lie inside a wide gap, and make the real one narrower still."], "structure": {"cell": {"a": 6.733, "b": 11.661, "c": 7.897, "beta": 106.53}, "sites": [["Rb", "2a", 0, 0, 0], ["Rb", "4g", 0, 0.3355, 0], ["Er", "2d", 0, 0.5, 0.5], ["Sc", "4h", 0, 0.1668, 0.5], ["S", "4i", 0.2189, 0, 0.6864], ["S", "8j", 0.234, 0.3284, 0.6873]], "relaxed_in": "r²SCAN+rVV10", "starting_structure": "a calculated one from the Alexandria database"}, "values": {"filled_shells": {"Rb 4p": {"electrons_per_atom": 6.0, "centre_eV": -10.49, "lower_mark_eV": -11.3, "upper_mark_eV": -10.2}, "Er 5d": {"electrons_per_atom": 1.8, "centre_eV": null, "lower_mark_eV": null, "upper_mark_eV": -1.2}, "Sc 3d": {"electrons_per_atom": 1.5, "centre_eV": null, "lower_mark_eV": null, "upper_mark_eV": -1.1}, "S 3p": {"electrons_per_atom": 5.0, "centre_eV": -1.7, "lower_mark_eV": -2.9, "upper_mark_eV": -0.6}}, "shares_within_0.3_eV_of_the_valence_band_top_percent": {"S 3p": 95, "Sc 3d": 2, "Er 5d": 1, "the rest": 2}, "shares_within_0.3_eV_of_the_conduction_band_bottom_percent": {"Sc 3d": 59, "Er 5d": 16, "S 3p": 7, "the rest": 18}, "shares_of_the_highest_filled_state_percent": {"S 3p": 99, "the rest": 1}, "shares_of_the_lowest_empty_state_percent": {"Sc 3d": 56, "Er 5d": 18, "S 3p": 5, "the rest": 21}}, "ground_state": {"method": "r²SCAN+rVV10", "program": "our DFT code", "energy_above_hull_meV_per_atom": 5, "magnetic_order_without_4f_moments": "none"}, "notes_on_the_results": {"notes": ["Part of Er 5d lies far down, among the s bands, which pull its lower mark down to −11.6 eV, and can pull its centre too, which comes out at −3.37 eV, so neither is given as a value.", "Part of Sc 3d lies far down, among the s bands, which pull its lower mark down to −8.4 eV, and can pull its centre too, which comes out at −2.23 eV, so neither is given as a value.", "The highest energy at which Rb 4p holds most of the states is −9.86 eV, and the next band begins 6.25 eV above that."]}, "run_times": {"this_property": ["Our DFT code, r²SCAN+rVV10 single point with density of states (12 atoms, 100 k-points, 800-point k-mesh for the density of states): 2.3 min on 16 vCPUs (Intel Xeon)."]}}